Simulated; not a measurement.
{"formula": "Ba2CaF8", "space_group": "Cm", "property": "Bader charges", "method": {"name": "r²SCAN, with Bader's analysis of the density", "program": "our DFT code", "known_error": "In our tests on over 100 crystals, our DFT code's and VASP's mean charges of an element differed by 0.01 e in the median, and by about 0.3 e at most, in perchlorates, where our DFT code's match a calculation with all the electrons."}, "notes": ["Sites are numbered by element in the order of the structure's list, and are given only where an element's atoms differ by 0.05 e or more.", "A Bader charge is not an oxidation state: in a salt it's usually smaller, and in an alloy it also counts how the atoms share the space.", "Our own script averages the atoms' charges, and gives any maximum of the density on a bond between two like atoms of a non-metal or metalloid to those atoms.", "The remaining notes are on the crystal's structure and ground state.", "Where the moments lie on non-metals, the gap in r²SCAN can be far narrower than a hybrid functional's.", "r²SCAN can choose the wrong magnetic order, or give one to a crystal that really has none."], "caution": "The crystal's structure or ground state is in some doubt; see the notes after the results.", "structure": {"cell": {"a": 6.975, "b": 13.117, "c": 4.32, "beta": 121.5}, "sites": [["Ba", "4b", 0, 0.1659, 0], ["Ca", "2a", 0.449, 0, 0.8717], ["F", "2a", 0.2687, 0, 0.2197], ["F", "2a", 0.7816, 0, 0.9112], ["F", "4b", 0.012, 0.3215, 0.4846], ["F", "4b", 0.1953, 0.3589, 0.2685], ["F", "4b", 0.2399, 0.1449, 0.7045]], "relaxed_in": "r²SCAN", "starting_structure": "a calculated one from the Alexandria database"}, "values": {"mean_charges_e": {"Ba": 1.73, "Ca": 1.71, "F": -0.65}, "charges_of_unlike_sites_e": {"F1": -0.85, "F2": -0.81, "F3": -0.41, "F4": -0.53, "F5": -0.81}, "mean_basin_volumes_Å3": {"Ba": 22.5, "Ca": 12.0, "F": 13.8}}, "ground_state": {"method": "r²SCAN", "program": "our DFT code", "energy_above_hull_meV_per_atom": 51, "magnetic_order": "ferromagnetic", "kind_of_order_is_decided_in_this_method": false}, "notes_on_the_results": {"notes": ["The remaining notes are on the crystal's structure and ground state.", "The magnetic order is undecided, since the lowest states are too close to rank with confidence."]}, "run_times": {"this_property": ["Our DFT code, r²SCAN single point with Bader charges (11 atoms, 240 k-points, spin-polarised): 33 s on 16 vCPUs (AMD EPYC)."]}}